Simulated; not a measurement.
{"formula": "PuNi2GeH", "space_group": "Cmcm", "property": "orbital make-up of the electronic states", "method": {"name": "r²SCAN, with Löwdin's projections of the states", "program": "our DFT code", "known_error": "In our tests on 61 crystals, our DFT code and VASP agreed within 0.05 eV on a centre and 1 point on a share nine times in ten, but another choice of orbitals often changes a share by 10 to 60% of itself, and typically moves a centre by 0.1 eV, or by 0.3 for an early metal's d and 0.7 for a metal's p."}, "notes": ["Our DFT code projects the states on free atoms' orbitals, made orthogonal by Löwdin's method, and our own script averages over energy, so counts and shares are approximate.", "A shell's centre is the mean energy of the middle 80% of its filled states, over all its element's atoms, and its marks are the means around their 10% and 90% points. Its count includes its share of the bonds, so a formally empty shell has one too.", "Energies are from the Fermi level, and states are counted down to −12 eV, or −17 for Pu 6d, Ge 4s and Ge 4p. A shell may have gaps between its marks, so its centre is a mean and needn't be a level. Weight in a distant band can pull a mark far out, and the centre too.", "In reality the 5f states of Pu are much changed by spin–orbit coupling and by correlation, which are left out, so their figures are only a rough guide.", "Densities of states are of both spins, and are converged to about 5%, except beside narrow peaks and in dips. Those at the Fermi level are averaged over about 0.1 eV, so beside a steep edge they take in its tail.", "The rest of the states lies in shells that aren't named, such as most elements' outer s, or in no orbital, as between the atoms. Most metals' empty p shells aren't projected on, so their neighbours' counts and shares take in part of that weight.", "The d shell of Pu is wide enough to take in part of the neighbours' states, so its weight in the filled states and at the Fermi level can be too high.", "The remaining notes are on the crystal's structure and ground state.", "A partly filled 5f shell has several states in r²SCAN, and a calculation can end in one that is up to 0.1 eV per atom above the lowest, with another gap and another ranking of the magnetic orders. In our tests, r²SCAN's volumes for metals with moments on plutonium ran from 6% too small to 10% too large.", "The ground state's moments on plutonium are the spins alone, without the orbital moments that spin–orbit coupling brings. The real moments on plutonium, and their order, may be quite different, and in many such metals they vanish.", "DFT can miss strong correlation in the 5f bands of plutonium, so the real states at the Fermi level may be quite different.", "r²SCAN can give a metal moments that are too large, or that the real one lacks, and can choose the wrong order."], "caution": "The crystal's structure or ground state is in some doubt; see the notes after the results.", "structure": {"cell": {"a": 3.913, "b": 10.373, "c": 6.6}, "sites": [["Pu", "4c", 0, 0.4298, 0.25], ["Ni", "8f", 0, 0.1625, 0.0553], ["Ge", "4c", 0, 0.7135, 0.25], ["H", "4a", 0, 0, 0]], "relaxed_in": "r²SCAN", "starting_structure": "a calculated one from the Alexandria database"}, "values": {"filled_shells": {"Pu 6d": {"electrons_per_atom": 2.5, "centre_eV": -3.63, "lower_mark_eV": -8.5, "upper_mark_eV": -0.7}, "Pu 5f": {"electrons_per_atom": 5.4, "centre_eV": -1.19, "lower_mark_eV": -2.3, "upper_mark_eV": -0.3}, "Ni 3d": {"electrons_per_atom": 8.9, "centre_eV": -2.08, "lower_mark_eV": -3.7, "upper_mark_eV": -1.0}, "Ge 4s": {"electrons_per_atom": 1.3, "centre_eV": -9.49, "lower_mark_eV": -10.5, "upper_mark_eV": -5.4}, "Ge 4p": {"electrons_per_atom": 3.0, "centre_eV": -3.6, "lower_mark_eV": -5.7, "upper_mark_eV": -0.9}, "H 1s": {"electrons_per_atom": 1.1, "centre_eV": -6.18, "lower_mark_eV": -7.0, "upper_mark_eV": -2.8}}, "states_at_the_fermi_level_per_eV_per_atom": 0.56, "mean_states_per_eV_per_atom_in_ranges_from_the_fermi_level": {"−1.5 to 0 eV": 1.25, "−0.3 to 0 eV": 0.78, "0 to 0.3 eV": 0.74, "0 to 1.5 eV": 0.57}, "shares_at_the_fermi_level_percent": {"Pu 5f": 46, "Ni 3d": 26, "Pu 6d": 12, "Ge 4p": 11, "H 1s": 1, "Ge 4s": 1, "the rest": 4}, "states_at_the_fermi_level_per_eV_per_atom_of_its_element": {"Pu 6d": 0.34, "Pu 5f": 1.27, "Ni 3d": 0.37, "Ge 4s": 0.016, "Ge 4p": 0.3, "H 1s": 0.023}}, "ground_state": {"method": "r²SCAN", "program": "our DFT code", "energy_above_hull_meV_per_atom": 11, "magnetic_order": "antiferromagnetic", "kind_of_order_is_decided_in_this_method": false}, "notes_on_the_results": {"notes": ["Within 1.5 eV of the Fermi level the density of states, per eV and atom and averaged over about 0.1 eV, is highest (2.70) at the lower end of that range. Within 1.5 eV of the Fermi level it is lowest (0.20) at +1.05 eV.", "The remaining notes are on the crystal's structure and ground state.", "The magnetic order is undecided, since the lowest states are too close to rank with confidence.", "In its magnetic order, a distortion strains the crystal by up to 0.3%, which is averaged out in the structure that is given.", "Spin–orbit coupling takes the ground state's density of states at the Fermi level from 0.56 to 0.71 per eV per atom."]}, "run_times": {"this_property": ["Our DFT code, r²SCAN single point with density of states (20 atoms, 300 k-points, 1,620-point k-mesh for the density of states, spin-polarised): 13 min on 16 vCPUs (Intel Xeon)."]}}